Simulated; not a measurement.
{"formula": "RbTlS5", "space_group": "Cm", "property": "electric field gradients and quadrupole couplings", "method": {"name": "r²SCAN+rVV10", "program": "dft", "known_error": "In our tests on 74 crystals, 83 quadrupole couplings of various elements lay typically 10% from the measured ones, and within 25% four times in five, though small ones can be far off."}, "notes": ["The gradients are for atoms at rest. Vzz is the tensor's principal value of largest size. A coupling is the size of eQVzz/h, for the isotope's tabulated quadrupole moment Q (Stone, IAEA, INDC(NDS)-0833, 2021). A site's number counts its element's sites in the structure's order.", "Spin–orbit coupling is left out, which can move the gradients at and beside Tl. In our tests it moved some heavy elements' by next to nothing, and Bi's in Bi₂Se₃ by over half.", "We haven't compared a gradient at Tl with measurement, so the known error doesn't cover it.", "The remaining notes are on the crystal's structure and ground state.", "The gap in r²SCAN+rVV10 is typically 20 to 30% too narrow, by our tests."], "caution": "The crystal's structure or ground state is in some doubt; see the notes after the results.", "structure": {"cell": {"a": 10.278, "b": 9.018, "c": 4.331, "beta": 109.13}, "sites": [["Rb", "2a", 0, 0, 0], ["Tl", "2a", 0.3787, 0, 0.8416], ["S", "2a", 0.6961, 0, 0.2133], ["S", "4b", -0.0029, 0.2798, 0.4858], ["S", "4b", 0.196, 0.3133, 0.4939]], "relaxed_in": "r²SCAN+rVV10", "starting_structure": "a guess, made by putting other elements into another crystal's structure, and relaxing or resizing it with learned potentials"}, "values": {"sites": {"Rb": {"Vzz_1e21_V_per_m2": 5.06, "asymmetry": 0.63, "Vzz_axis": "at 81° to its shortest bond (to S)", "isotope": "87Rb", "quadrupole_coupling_size_MHz": 16.3, "highest_NQR_line_MHz": 8.7}, "Tl": {"Vzz_1e21_V_per_m2": 8.82, "asymmetry": 0.76}, "S1": {"Vzz_1e21_V_per_m2": -24.2, "asymmetry": 0.56, "isotope": "33S", "quadrupole_coupling_size_MHz": 40.5, "highest_NQR_line_MHz": 21.3}, "S2": {"Vzz_1e21_V_per_m2": 26.8, "asymmetry": 0.12, "isotope": "33S", "quadrupole_coupling_size_MHz": 44.9, "highest_NQR_line_MHz": 22.5}, "S3": {"Vzz_1e21_V_per_m2": -26.1, "asymmetry": 0.54, "isotope": "33S", "quadrupole_coupling_size_MHz": 43.7, "highest_NQR_line_MHz": 22.9}}}, "ground_state": {"method": "r²SCAN+rVV10", "program": "dft", "energy_above_hull_meV_per_atom": 19, "magnetic_order": "none"}, "notes_on_the_results": {"notes": ["The remaining notes are on the crystal's structure and ground state.", "The crystal's relaxation moved far from the starting structure."]}, "run_times": {"this_property": ["r²SCAN+rVV10 single point with electric field gradients (7 atoms, 216 k-points): 20 s on 4 vCPUs (Intel Xeon)."]}}